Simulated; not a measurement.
{"formula": "Ca3In2Si3O12", "space_group": "Ia-3d", "property": "point defect", "of": {"defect": "O vacancy"}, "method": {"name": "r²SCAN supercell at one k-point, searched from several starting structures in PBEsol, corrected for its size, and set against HSE06's band edges", "program": "VASP 6.6.1, with our DFT code for the band edges and the permittivity, and pydefect 0.10.1 for the correction", "known_error": "Seven anion vacancies' levels were 0.6 eV from measured ones on average; formation energies were 0.5 eV off for Schottky and Frenkel pairs, nearly all in halides, and a like calculation of neutral oxygen vacancies was 0.8 eV off."}, "notes": ["Charges from +2 to 0 were calculated, in a supercell of 80 atoms whose images lie 10.7 Å apart. There, at one mean-value k-point, away from Γ, VASP relaxed six defect structures with PBEsol, and then, with r²SCAN, the best at each charge that the defect held. A relaxation stops, often at its first step in the second functional, once it is predicted to gain under 4 meV more in the first or 8 meV in the second, and that gain is counted. One that runs out of steps may have up to 50 meV left. The size correction (after Kumagai and Oba) uses a static permittivity of 9.6.", "The remaining notes are on the crystal's structure and ground state.", "The gap in r²SCAN is typically 20 to 30% too narrow, by our tests."], "caution": "Some of these results are doubtful; see the notes after them.", "structure": {"cell": {"a": 12.331}, "sites": [["Ca", "24c", 0.125, 0, 0.25], ["In", "16a", 0, 0, 0], ["Si", "24d", 0.375, 0, 0.25], ["O", "96h", 0.0404, 0.0528, 0.6611]], "relaxed_in": "r²SCAN", "starting_structure": "a calculated one from the Materials Project"}, "values": {"host_band_gap_eV": 5.66, "stable_charges": [2, 0], "further_charges_may_be_stable": true, "transition_levels": [{"charges": "+2/0", "above_valence_band_eV": 3.26, "below_conduction_band_eV": 2.4}], "formation_energy_with_fermi_level_at_valence_band_top_eV": {"+2": -4.0, "+1": -0.36, "0": 2.52}, "formation_energy_with_fermi_level_in_mid_gap_eV": 1.66, "growth_for_these_energies": {"favours_the_defect": "most", "chemical_potentials_from_elements_at_0_K_eV": {"O": -3.21}, "in_equilibrium_with": ["elemental In", "solid CaSiO₃ from the Materials Project"]}, "opposite_growth": {"chemical_potentials_from_elements_at_0_K_eV": {"O": -1.1}, "in_equilibrium_with": ["O₂ gas at 1000 K and 1 bar"], "adds_to_formation_energy_eV": 2.11}, "capture_of_a_carrier": {"charge_before": 0, "captures": "hole", "zero_phonon_line_eV": 2.88, "relaxation_energy_eV": 1.47, "mean_phonon_energy_meV": 56, "huang_rhys_factor": null, "classical_barrier_to_nonradiative_capture_eV": 0.34, "emission_peak_if_radiative_eV": 1.41, "emission_width_at_300_K_eV": 0.76}}, "ground_state": {"method": "r²SCAN", "program": "our DFT code", "energy_above_hull_meV_per_atom": 0, "magnetic_order": "none"}, "notes_on_the_results": {"notes": ["Aligned by the mean electrostatic potential, HSE06's valence-band top lies 0.81 eV below r²SCAN's, and its conduction-band bottom 0.27 eV above r²SCAN's, whose gap is 4.59 eV with the supercell's settings. Unless it is said below, a deep level stays put while those edges move, so its depth changes by that edge's shift.", "The level (+2/0) takes more than one electron at once (negative U), and there the charge +1 lies 0.38 eV higher.", "At a charge of +2, its nearest Si (at first 1.65 Å away) moves about 0.9 Å outwards. At a charge of 0, its nearest Si (at first 1.65 Å away) moves about 0.1 Å inwards.", "At a charge of 0 the defect can capture a hole from the valence-band top, which frees 2.88 eV. The atoms then move, by 7.8 amu^½ Å in mass-weighted distance, and give 1.47 eV to phonons, so the emission peaks at 1.41 eV. Of that relaxation, 0.46 eV is the correction for the cell's size, mostly for the ions' polarisation beyond it. The motion and its forces are only those within the cell. By the forces that set off that motion, the phonons' mean energy is 56 meV, and so the Huang–Rhys factor is 26. That makes the band 0.67 eV wide at half its height in the cold, and 0.76 eV at 300 K. The two states' parabolas cross 0.34 eV up, which is the classical barrier to capture without light. Any error in HSE06's gap passes into these energies. This capture is at the level (+1/0), 2.88 eV above the valence-band top and 2.79 eV below the conduction-band bottom. That isn't among the levels above, since the state at a charge of +1 misses being stable by 0.38 eV where it comes nearest. In that state, with one unpaired electron and 46% of the atoms' spin on one In, its nearest Si (at first 1.65 Å away) moves about 0.9 Å outwards. Stiff modes rule the phonons' mean energy, and far softer ones the atoms' motion, so that Huang–Rhys factor can't be trusted. The hole is taken from its band's edge, though by this method it first traps itself in this crystal, by 0.88 eV, which would lower the zero-phonon line by as much. In our tests in GaN, this method's emission peaks were 0.15 to 0.9 eV too low.", "No run was made at a negative charge, since the search stops where PBEsol shows no level of the defect's own for more electrons, so such a state isn't ruled out.", "O₂ is taken as no richer than at 1000 K and 1 bar, and all else is at 0 K. With the Fermi level less than 2.00 eV above the valence-band top its energy is below zero, so it would form until it had pushed the Fermi level back.", "HSE06 often makes so wide a gap too narrow, by a few tenths of an eV or, in the widest, by over 2 eV, so levels may lie further from one edge or both than is given, and one just inside the true gap may be missed. The edges' error also passes into the formation energies of charged states, and of those with a shallow or localised carrier."]}, "run_times": {"this_property": ["Our DFT code, r²SCAN single point (80 atoms, 3×3×3 k-mesh): 11 s on 16 vCPUs (AMD EPYC).", "Our DFT code, HSE06 single point (80 atoms, 2×2×2 k-mesh): 2.9 min on 32 vCPUs (AMD EPYC).", "Our DFT code, r²SCAN single point with band energies (80 atoms, 3×3×3 k-mesh, bands at 4 k-points): 12 s on 16 vCPUs (AMD EPYC).", "Our DFT code, r²SCAN DFPT Γ-point phonons, permittivity and Born charges with their ground state (80 atoms, 3×3×3 k-mesh, further k-points of its own for the field's response): 5.4 min on 16 vCPUs (AMD EPYC).", "pydefect, finite-size charge corrections, 8 runs: 2 to 5 s each on 4 vCPUs (Intel Xeon), summing to 29 s.", "Its runs, timed or not, include those on the perfect crystal, and any on an element, but not those behind its hull of competing phases."]}}